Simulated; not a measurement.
{"formula": "Zn2SnO4", "space_group": "Cmmm", "property": "point defect", "of": {"defect": "interstitial Zn"}, "method": {"name": "r²SCAN supercell at one k-point, searched from several starting structures in PBEsol, corrected for its size, and set against HSE06's band edges", "program": "VASP 6.6.1, with our DFT code for the band edges and the permittivity, and pydefect 0.10.1 for the correction"}, "notes": ["Charges from +2 to 0 were calculated, in a supercell of 63 atoms whose images lie 9.5 Å apart. There, at one mean-value k-point, away from Γ, VASP relaxed six defect structures with PBEsol, and then, with r²SCAN, the best at each charge that the defect held. A relaxation stops, often at its first step in the second functional, once it is predicted to gain under 4 meV more in the first or 8 meV in the second, and that gain is counted. One that runs out of steps may have up to 50 meV left. The size correction (after Kumagai and Oba) uses a static permittivity of 9 to 41 by axis.", "Only its likeliest places were calculated, so a lower one may have been missed. Only the nearest neighbours are listed, so longer bonds may be left out.", "The remaining notes are on the crystal's structure and ground state.", "The gap of an oxide of Zn, Cd, In or tetravalent Sn in r²SCAN is often half the real one."], "caution": "Some of these results are doubtful; see the notes after them.", "values": {"stable_charges": null, "transition_levels": null, "formation_energy_with_fermi_level_at_valence_band_top_eV": null, "formation_energy_with_fermi_level_in_mid_gap_eV": null}, "structure": {"cell": {"a": 5.701, "b": 8.912, "c": 3.222}, "sites": [["Zn", "4i", 0, 0.163, 0], ["Sn", "2c", 0.5, 0, 0.5], ["O", "4g", 0.2533, 0, 0], ["O", "4j", 0, 0.2759, 0.5]], "relaxed_in": "r²SCAN", "starting_structure": "a guess, made by putting other elements into another crystal's structure, and relaxing or resizing it with learned potentials"}, "ground_state": {"method": "r²SCAN", "program": "our DFT code", "energy_above_hull_meV_per_atom": 51, "magnetic_order": "none"}, "notes_on_the_results": {"notes": ["The band edges are HSE06's, by our DFT code, 2.5 eV apart. Aligned by the mean electrostatic potential, HSE06's valence-band top lies 0.89 eV below r²SCAN's, and its conduction-band bottom 0.27 eV above r²SCAN's, whose gap is 1.33 eV with the supercell's settings. These values leave out spin–orbit coupling, which hardly changes the ground state's gap. Unless it is said below, a deep level stays put while those edges move, so its depth changes by that edge's shift.", "The defect's levels aren't settled, since at a charge of +2 and 0 the whole cell rearranged. Started from the same rearrangement, the perfect supercell gains nothing that matters in PBEsol, so the rearrangement is the defect's own, and reaches too far for this cell.", "The study goes on without counting those runs of the defect, so none of the numbers below is settled. That leaves no calculated state at a charge of 0, though one there may be stable. It may lie far lower, so any formation energy below may be far too high, and any charge beyond those that were calculated is a guess. As the Fermi level rises through the gap, the defect's charge goes from +2 to +1, then 0. (+2/+1) is shallow: no deeper state of its electron was found, and a hydrogen-like model with a calculated band mass of 0.21 free-electron masses binds it by roughly 0.049 eV. (+1/0) isn't settled: at a charge of 0, a state that holds its electron may be missing. It isn't known whether the defect can turn negative.", "At a charge of +2, it has 6 O at 2.07 to 2.35 Å and 4 Zn at 2.39 to 2.42 Å.", "Formation energy, not settled: 1.53 eV with the Fermi level in mid-gap (−0.95 eV at the valence-band top and 3.95 eV or less at the conduction-band bottom), under the conditions of growth that favour the defect most, with a chemical potential, counted from the element at 0 K, of −0.47 eV for Zn, in equilibrium with elemental Sn, solid SnO₂ from the Materials Project and solid ZnO from the Materials Project. Under the conditions that favour it least, it costs 1.70 eV more. Where the energy is below zero, the defect would form until it had moved the Fermi level. These energies put the crystal 51 meV per atom above its competing phases of other formulas, so it is taken as level with them, which narrows the chemical potentials' range or fixes them.", "At a charge of +2 and 0 at least one starting structure didn't settle, or rearranged the whole cell, and is left out.", "These further numbers aren't settled. Another state at a charge of +2 isn't counted, since the whole cell rearranged. If it is counted, then by r²SCAN's own states, at +2, the charge is +2 throughout the gap. The formation energy in mid-gap is then −2.33 eV, under the conditions of growth that favour the defect most.", "The remaining notes are on the crystal's structure and ground state.", "Another structure of this formula, one from the Materials Project in space group Imma, lies 32 meV per atom below the crystal."], "on_the_method": {"known_error": "This sort of defect wasn't checked systematically, but donors' levels deeper than 0.1 eV were 0.4 eV from measured ones on average, and anion vacancies' 0.6 eV; formation energies were 0.5 eV off for Schottky and Frenkel pairs, nearly all in halides, and a like calculation of neutral oxygen vacancies was 0.8 eV off."}}, "run_times": {"this_property": ["Our DFT code, r²SCAN single point (7 atoms, 120 k-points): 4 s on 4 vCPUs (AMD EPYC).", "Our DFT code, HSE06 single point with band energies (7 atoms, 225 k-points, bands at 3 k-points): 39 s on 16 vCPUs (AMD EPYC).", "Our DFT code, r²SCAN single point with band energies (7 atoms, 250 k-points, bands at 4 k-points): 6 s on 4 vCPUs (AMD EPYC).", "Our DFT code, r²SCAN DFPT Γ-point phonons, permittivity and Born charges with their ground state (7 atoms, 288 k-points, further k-points of its own for the field's response): 37 s on 16 vCPUs (AMD EPYC).", "pydefect, finite-size charge corrections, 6 runs: 2 to 3 s each on 4 vCPUs (AMD EPYC), summing to 14 s.", "Its runs, timed or not, include those on the perfect crystal, and any on an element, but not those behind its hull of competing phases."]}}